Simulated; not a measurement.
{"series": "Loss of L from SnF4L as a neutral molecule, in the gas", "what_changes": "the ligand L", "about": "These values are gathered from the members' own records, and the series may have further members that aren't given here. A pair of members is compared in the methods that have both. The methods disagree on it if two put it in opposite orders, each by more than any stated margin, and it's otherwise too close to tell if one is within that margin. Signs are counted likewise. A percentage is null where the mean size is within the margin. Agreement between methods doesn't show that they're right.", "quantities": [{"quantity": "the reaction's enthalpy at 298 K, in kJ/mol", "methods_and_checks": ["Single points, in Gaussian bases, on PBE0-D3(BJ) structures, with shared vibrational and spin–orbit terms. CCSD(T) is in a triple-zeta basis, with MP2's correction to quadruple zeta. A member may never have been made. The check that follows covers only the members that are marked as within it. On 25 measured binding enthalpies of neutral ligands (mostly CO on transition metals, and amines and ethers on group 13), ωB97M-V is off by a mean of 13 kJ/mol (12%), and misses the marks that were set beforehand."], "members": [{"member": "SnF4(C2H4) (L = C2H4, ethylene)", "note": "In the lowest form found, C2H4 is only loosely held, over 1.3 times the sum of the covalent radii from the centre.", "ωB97M-V": 34.0, "PBE0-D3(BJ)": 33.7, "r²SCAN-D4": 39.2, "ωB97M(2)": 31.2, "CCSD(T)": 28.5}, {"member": "SnF4(CO) (L = CO, carbonyl)", "ωB97M-V": 23.0, "PBE0-D3(BJ)": 24.5, "r²SCAN-D4": 27.9, "ωB97M(2)": 23.1, "CCSD(T)": 20.5}, {"member": "SnF4(PH3) (L = PH3, phosphine)", "ωB97M-V": 51.8, "PBE0-D3(BJ)": 58.4, "r²SCAN-D4": 60.9, "ωB97M(2)": 52.1, "CCSD(T)": 48.8}, {"member": "SnF4(PMe3) (L = PMe3, trimethylphosphine)", "ωB97M-V": 129.9, "PBE0-D3(BJ)": 140.0, "r²SCAN-D4": 142.9, "ωB97M(2)": 129.2, "CCSD(T)": 125.2}, {"member": "SnF4(AsH3) (L = AsH3, arsine)", "ωB97M-V": 39.7, "PBE0-D3(BJ)": 44.5, "r²SCAN-D4": 45.6, "ωB97M(2)": 40.8, "CCSD(T)": 35.6}, {"member": "SnF4(NH3) (L = NH3, ammine)", "ωB97M-V": 115.4, "PBE0-D3(BJ)": 115.0, "r²SCAN-D4": 120.3, "ωB97M(2)": 114.1, "CCSD(T)": 112.7}, {"member": "SnF4(NH2Me) (L = NH2Me, methylamine)", "ωB97M-V": 130.7, "PBE0-D3(BJ)": 128.8, "r²SCAN-D4": 136.0, "ωB97M(2)": 130.8, "CCSD(T)": 131.0}, {"member": "SnF4(NHMe2) (L = NHMe2, dimethylamine)", "ωB97M-V": 138.9, "PBE0-D3(BJ)": 134.5, "r²SCAN-D4": 143.0, "ωB97M(2)": 139.9, "CCSD(T)": 141.5}, {"member": "SnF4(NMe3) (L = NMe3, trimethylamine)", "ωB97M-V": 141.3, "PBE0-D3(BJ)": 133.9, "r²SCAN-D4": 143.9, "ωB97M(2)": 142.9, "CCSD(T)": 145.7}, {"member": "SnF4(py) (L = py, pyridine)", "ωB97M-V": 124.5, "PBE0-D3(BJ)": 122.2, "r²SCAN-D4": 129.2, "ωB97M(2)": 125.1, "CCSD(T)": 125.1}, {"member": "SnF4(NCMe) (L = NCMe, acetonitrile)", "ωB97M-V": 71.6, "PBE0-D3(BJ)": 70.2, "r²SCAN-D4": 75.7, "ωB97M(2)": 70.7, "CCSD(T)": 69.9}, {"member": "SnF4(OH2) (L = OH2, aqua)", "ωB97M-V": 71.0, "PBE0-D3(BJ)": 66.9, "r²SCAN-D4": 75.6, "ωB97M(2)": 68.4, "CCSD(T)": 66.8}, {"member": "SnF4(OMe2) (L = OMe2, dimethyl ether)", "ωB97M-V": 88.1, "PBE0-D3(BJ)": 79.0, "r²SCAN-D4": 89.5, "ωB97M(2)": 87.8, "CCSD(T)": 89.3}, {"member": "SnF4(thf) (L = thf, tetrahydrofuran)", "ωB97M-V": 101.7, "PBE0-D3(BJ)": 92.6, "r²SCAN-D4": 103.6, "ωB97M(2)": 101.2, "CCSD(T)": 102.5}, {"member": "SnF4(SMe2) (L = SMe2, dimethyl sulfide)", "ωB97M-V": 94.0, "PBE0-D3(BJ)": 97.1, "r²SCAN-D4": 104.5, "ωB97M(2)": 92.6, "CCSD(T)": 89.8}], "agreement": {"margin": 4.0, "all methods": {"on_each_member's_sign": {"agree": 15, "disagree": 0}, "on_each_pair's_order": {"agree": 97, "disagree": 4, "too_close_to_tell": 4}}, "PBE0-D3(BJ) against ωB97M-V": {"on_each_member's_sign": {"agree": 15, "disagree": 0}, "on_each_pair's_order": {"agree": 99, "disagree": 3, "too_close_to_tell": 3}, "mean_difference": -0.953, "mean_absolute_difference_as_percent_of_the_mean_size": 4.9, "mean_absolute_difference_in_changes_between_members_as_percent_of_their_mean_size": 13.7}, "r²SCAN-D4 against ωB97M-V": {"on_each_member's_sign": {"agree": 15, "disagree": 0}, "on_each_pair's_order": {"agree": 99, "disagree": 0, "too_close_to_tell": 6}, "mean_difference": 5.48, "mean_absolute_difference_as_percent_of_the_mean_size": 6.1, "mean_absolute_difference_in_changes_between_members_as_percent_of_their_mean_size": 7.1}, "ωB97M(2) against ωB97M-V": {"on_each_member's_sign": {"agree": 15, "disagree": 0}, "on_each_pair's_order": {"agree": 102, "disagree": 0, "too_close_to_tell": 3}, "mean_difference": -0.38, "mean_absolute_difference_as_percent_of_the_mean_size": 1.1, "mean_absolute_difference_in_changes_between_members_as_percent_of_their_mean_size": 3.2}, "CCSD(T) against ωB97M-V": {"on_each_member's_sign": {"agree": 15, "disagree": 0}, "on_each_pair's_order": {"agree": 100, "disagree": 0, "too_close_to_tell": 5}, "mean_difference": -1.51, "mean_absolute_difference_as_percent_of_the_mean_size": 3.1, "mean_absolute_difference_in_changes_between_members_as_percent_of_their_mean_size": 7.3}}}, {"quantity": "the length of the bond that breaks, in Å", "methods_and_checks": ["Relaxed in PBE0-D3(BJ), in the DFT code. On 33 measured gas-phase bond lengths, PBE0-D3(BJ) is off by a mean of 0.009 Å (0.5%), and passes the marks that were set beforehand."], "members": [{"member": "SnF4(CO) (L = CO, carbonyl)", "PBE0-D3(BJ)": 2.624}, {"member": "SnF4(PH3) (L = PH3, phosphine)", "PBE0-D3(BJ)": 2.71}, {"member": "SnF4(PMe3) (L = PMe3, trimethylphosphine)", "PBE0-D3(BJ)": 2.578}, {"member": "SnF4(AsH3) (L = AsH3, arsine)", "PBE0-D3(BJ)": 2.819}, {"member": "SnF4(NH3) (L = NH3, ammine)", "PBE0-D3(BJ)": 2.257}, {"member": "SnF4(NH2Me) (L = NH2Me, methylamine)", "PBE0-D3(BJ)": 2.246}, {"member": "SnF4(NHMe2) (L = NHMe2, dimethylamine)", "PBE0-D3(BJ)": 2.25}, {"member": "SnF4(NMe3) (L = NMe3, trimethylamine)", "PBE0-D3(BJ)": 2.266}, {"member": "SnF4(py) (L = py, pyridine)", "PBE0-D3(BJ)": 2.247}, {"member": "SnF4(NCMe) (L = NCMe, acetonitrile)", "PBE0-D3(BJ)": 2.299}, {"member": "SnF4(OH2) (L = OH2, aqua)", "PBE0-D3(BJ)": 2.278}, {"member": "SnF4(OMe2) (L = OMe2, dimethyl ether)", "PBE0-D3(BJ)": 2.249}, {"member": "SnF4(thf) (L = thf, tetrahydrofuran)", "PBE0-D3(BJ)": 2.203}, {"member": "SnF4(SMe2) (L = SMe2, dimethyl sulfide)", "PBE0-D3(BJ)": 2.619}]}]}